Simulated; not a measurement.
{"material": "Pm-3m CuAu₃(100) on C2/m TiO(20-1)", "family": "joints between two conductors", "design": {"substrate": "TiO", "film": "CuAu3", "fit": 1}, "method": "One abrupt interface between two stoichiometric slabs in vacuum, at 0 K, with the film strained to the substrate. Indices are on the axes of each space group's standard setting. Each crystal was relaxed beforehand in r²SCAN+rVV10 in VASP. The learned potential PET-MAD ranked its faces and endings, and with D3 chose the arrangement, and but for magnetic metals and some other magnets set the film's thinning and inner displacements and each slab's far face, which DFT holds as they are. r²SCAN+rVV10 in our DFT code (PAW, 480 eV, dipole correction) relaxed up to 6 Å on each side of the interface, and the same atoms of each slab alone, for up to three pairs of endings. The values are those of the pair with the highest work of separation less the cost of its two cuts, which is the potential's less what the bare slabs gain in DFT.", "check_against_measurements": {"summary": "The works were compared with published values for 30 pairs. The 6 pairs of solid elements, whose values rest on estimated surface energies, were 0.27 J/m² off (root mean square), but the 24 of a metal on a carbide, nitride or boride, mostly measured as liquid drops and then raised by 28% (the median by which the solid metals' calculated surface energies exceed their liquids' measured surface tensions), were 1.3 J/m² too high on average, and their differences hardly beat predicting none (1.15 against 1.26 J/m²). The work functions of 41 faces, nearly all of elements, were 0.31 eV off, and 0.11 eV too low on average. Works between other compounds, and the distance, are unchecked. About a fifth of the library was added after this comparison: most of its magnets, ordered alloys and semimetals, every crystal of over 24 atoms, and those with Pr, Nd or a noble gas.", "properties": {"work of separation": {"bar": "missed, with an error in a change of 1.18 J/m², against a bar of 0.45 and 1.44 for predicting no change", "least_change_taken_as_resolved": "1.45 J/m²"}, "contact potential": {"bar": "missed, with an error in a change of 0.41 eV, against a bar of 0.30 and 0.82 for predicting no change", "least_change_taken_as_resolved": "0.45 eV"}}}, "warnings": ["Nothing tests how far the two crystals would react in time, or whether this interface could be grown. Other faces, endings or oxygen contents can give very different values."], "substrate": {"formula": "TiO", "space_group": "C2/m", "lattice_lengths_A": [9.291, 4.128, 5.825], "face": "(20-1)", "cells_in_the_ending": 1, "outer_planes_before_relaxing": "Ti₃O₂, TiO₃ at 2.1 Å, Ti at 2.3 Å", "on_the_relaxed_bare_face": "each element's outermost atom lies at a depth of 0.0 Å for O and 0.4 Å for Ti", "bare_work_function_eV": 2.82}, "film": {"formula": "CuAu3", "space_group": "Pm-3m", "lattice_lengths_A": [3.999, 3.999, 3.999], "face": "(100)", "cells_in_the_ending": 1, "outer_planes_before_relaxing": "CuAu, Au₂ at 2.0 Å", "on_the_relaxed_bare_face": "each element's outermost atom lies at a depth of 0.0 Å for Au and 0.2 Å for Cu", "note": "The lattice lengths are the unstrained crystal's, and the bare levels the strained film's.", "bare_work_function_eV": 4.96}, "fit": "5 cells of CuAu₃(100) on 3 of TiO(20-1), with [02-1] along [132], in 77.7 Å² and 150 atoms; the film is strained by −0.8% and −2.1% in the plane and +2.3% along its normal", "values": {"work_of_separation_J_per_m2": 2.53, "shortest_distance_across_A": 2.48, "contact_potential_eV": 2.14}, "standard_errors": {}, "definitions": {"work_of_separation_J_per_m2": "The energy to part the interface into two relaxed slabs, with the film still strained.", "shortest_distance_across_A": "The shortest distance between an atom of the substrate and one of the film.", "contact_potential_eV": "The film's work function less the substrate's, on the bare faces that join."}, "search": ["the learned potential PET-MAD, with D3's dispersion, relaxed 32 placings of 4 pairs of endings, and has a work of separation of 2.79 J/m² for this one", "TiO ends, before relaxing and in one cell of its face, in Ti₃O₂, TiO₃ at 2.1 Å, Ti at 2.3 Å", "CuAu₃ ends, before relaxing and in one cell of its face, in CuAu, Au₂ at 2.0 Å"], "other_endings": ["in the same DFT with CuAu₃ ending in Au₂, CuAu at 2.0 Å, which ranks 0.19 J/m² behind: contact potential +2.24 eV and work of separation 2.34 J/m², with a bare work function of 5.06 eV for CuAu₃ and Au–Ti nearest across (its joined cell's furthest atom, of Au, moved 0.72 Å)", "in the same DFT with TiO ending in TiO₃, Ti at 0.3 Å, Ti₃O₂ at 2.2 Å, which ranks 0.92 J/m² behind: contact potential +2.42 eV and work of separation 1.59 J/m², with a bare work function of 2.54 eV for TiO and Au–Ti nearest across (its joined cell's furthest atom, of Ti, moved 0.52 Å)"], "bonding": "shortest distance across 2.48 Å (Cu–O, the film's atom first); contacts within 1.17 times their covalent radii and 0.7 Å of both atoms' shortest: Au–Ti 18.0 per nm² at 2.62–3.22 Å, Cu–Ti 9.0 per nm² at 2.75–3.15 Å", "structure": {"cell_A": [[6.192, 6.272, 0.0], [-6.192, 6.272, 0.0], [0.0, 0.0, 36.0]], "symbols": "Ti O O O Ti O Ti Ti Ti O Ti O O O Ti O Ti Ti Ti O Ti O O O Ti O Ti Ti Ti O Ti O O O Ti O Ti Ti Ti O Ti O O O Ti O Ti Ti Ti O Ti O O O Ti O Ti Ti Ti O Ti O O O Ti O Ti Ti Ti O Ti O O O Ti O Ti Ti Ti O Ti O O O Ti O Ti Ti Ti O Au Au Cu Au Au Au Cu Au Au Au Cu Au Au Au Cu Au Au Au Cu Au Au Au Cu Au Au Au Cu Au Au Au Cu Au Au Au Cu Au Au Au Cu Au Au Au Cu Au Au Au Cu Au Au Au Cu Au Au Au Cu Au Au Au Cu Au", "substrate_atoms": 90, "positions_from_the_learned_potential_A": [[-4.13, 6.04, 6.66], [-0.0, 8.13, 6.56], [2.06, 10.4, 6.58], [-0.01, 0.03, 6.55], [2.06, 8.44, 6.69], [-4.13, 6.19, 8.63], [2.06, 10.32, 8.62], [-0.0, 8.33, 8.62], [-0.0, 12.51, 8.64], [-0.0, 10.41, 8.71], [2.06, 8.21, 10.59], [2.06, 10.34, 10.71], [-0.01, 12.48, 10.71], [-0.0, 8.34, 10.7], [0.0, 10.47, 10.82], [2.07, 8.28, 12.7], [0.0, 12.44, 12.73], [2.06, 10.39, 12.76], [0.01, 8.34, 12.79], [-4.13, 6.23, 12.81], [0.01, 10.3, 14.67], [-0.0, 12.43, 14.83], [0.01, 8.3, 14.84], [2.06, 10.44, 14.83], [0.01, 6.31, 14.93], [-0.03, 10.42, 16.73], [0.07, 8.29, 16.91], [-2.04, 6.25, 16.94], [2.04, 10.32, 16.91], [2.1, 8.26, 16.77], [4.12, 6.04, 6.66], [-4.13, 8.13, 6.56], [-2.07, 10.4, 6.58], [2.06, 6.3, 6.55], [-2.07, 8.44, 6.69], [4.13, 6.19, 8.63], [-2.07, 10.32, 8.62], [-4.13, 8.33, 8.62], [2.06, 6.24, 8.64], [2.06, 4.14, 8.71], [-2.07, 8.21, 10.59], [-2.06, 10.34, 10.71], [2.06, 6.21, 10.71], [-4.13, 8.34, 10.7], [2.06, 4.2, 10.82], [-2.06, 8.28, 12.7], [2.07, 6.17, 12.73], [-2.07, 10.39, 12.74], [-4.13, 8.33, 12.77], [4.13, 6.23, 12.79], [2.06, 4.03, 14.65], [2.07, 6.15, 14.84], [-4.11, 8.29, 14.81], [-2.06, 10.43, 14.79], [-4.12, 6.3, 14.92], [2.06, 4.09, 16.7], [-4.14, 8.31, 16.85], [6.12, 6.31, 16.89], [-2.04, 10.26, 16.81], [-2.04, 8.28, 16.93], [-0.0, 6.04, 6.66], [4.12, 8.13, 6.56], [-0.01, 4.13, 6.58], [-2.07, 6.3, 6.55], [-0.01, 2.16, 6.69], [-0.0, 6.19, 8.63], [-0.0, 4.05, 8.62], [4.12, 8.33, 8.62], [-2.07, 6.24, 8.64], [-2.07, 4.14, 8.71], [-0.0, 1.94, 10.59], [0.0, 4.07, 10.71], [-2.07, 6.21, 10.71], [4.13, 8.34, 10.7], [-2.06, 4.2, 10.82], [0.0, 2.01, 12.7], [-2.06, 6.17, 12.75], [-0.01, 4.12, 12.76], [4.13, 8.34, 12.76], [0.0, 6.23, 12.81], [-2.07, 4.06, 14.71], [-2.05, 6.18, 14.86], [4.12, 8.3, 14.76], [0.0, 4.17, 14.82], [4.13, 6.29, 14.9], [-2.08, 4.14, 16.82], [4.09, 8.34, 16.76], [2.14, 6.18, 16.93], [-0.01, 4.01, 16.87], [0.0, 2.02, 16.71], [-0.85, 3.86, 29.44], [2.86, 8.88, 29.45], [-2.71, 4.49, 27.45], [-1.47, 1.98, 27.42], [-0.86, 3.87, 25.39], [2.86, 8.88, 25.39], [-2.71, 4.52, 23.34], [-1.41, 2.01, 23.38], [-0.87, 3.9, 21.28], [2.87, 8.87, 21.45], [-2.66, 4.15, 19.36], [-1.37, 1.82, 19.26], [-3.33, 8.88, 29.44], [0.39, 1.35, 29.45], [1.0, 3.24, 27.45], [-3.95, 7.0, 27.42], [-3.33, 8.88, 25.39], [0.38, 1.36, 25.39], [1.01, 3.24, 23.3], [-3.85, 7.02, 23.29], [-3.34, 8.85, 21.14], [0.45, 1.33, 21.28], [0.92, 3.35, 19.44], [-4.18, 6.28, 18.69], [4.1, 6.37, 29.44], [1.62, 5.12, 29.45], [2.24, 7.0, 27.45], [3.48, 4.49, 27.42], [4.1, 6.37, 25.39], [1.62, 5.12, 25.39], [2.2, 6.99, 23.38], [3.43, 4.44, 23.37], [4.1, 6.37, 21.49], [1.58, 5.16, 21.3], [2.36, 7.16, 19.5], [3.4, 4.71, 19.2], [-4.57, 5.12, 29.44], [-0.85, 10.14, 29.45], [-0.24, 12.02, 27.45], [1.0, 9.51, 27.42], [-4.57, 5.12, 25.39], [-0.86, 10.14, 25.39], [-0.19, 12.02, 23.36], [0.98, 9.5, 23.38], [-4.53, 5.12, 21.34], [-0.9, 10.11, 21.4], [-0.38, 11.9, 19.51], [1.0, 9.5, 19.32], [0.39, 7.63, 29.44], [-2.09, 6.37, 29.45], [-1.47, 8.26, 27.45], [-0.24, 5.75, 27.42], [0.38, 7.63, 25.39], [-2.09, 6.37, 25.39], [-1.48, 8.24, 23.32], [-0.32, 5.76, 23.31], [0.31, 7.6, 21.3], [-2.12, 6.36, 20.77], [-1.49, 8.48, 19.29], [0.03, 6.04, 18.75]], "relaxed_positions_A": [[-4.13, 6.04, 6.66], [-0.0, 8.13, 6.56], [2.06, 10.4, 6.58], [-0.01, 0.03, 6.55], [2.06, 8.44, 6.69], [-4.13, 6.19, 8.63], [2.06, 10.32, 8.62], [-0.0, 8.33, 8.62], [-0.0, 12.51, 8.64], [-0.0, 10.41, 8.71], [2.06, 8.21, 10.59], [2.06, 10.34, 10.71], [-0.01, 12.48, 10.71], [-0.0, 8.34, 10.7], [0.0, 10.47, 10.82], [2.06, 8.29, 12.69], [-0.01, 12.44, 12.72], [2.06, 10.4, 12.76], [-0.0, 8.36, 12.77], [-4.13, 6.23, 12.83], [0.0, 10.3, 14.65], [-0.03, 12.41, 14.83], [0.01, 8.34, 14.84], [2.06, 10.54, 14.84], [0.04, 6.39, 14.95], [-0.05, 10.45, 16.71], [0.09, 8.31, 16.95], [-2.04, 6.31, 16.84], [2.01, 10.46, 16.94], [2.12, 8.32, 16.8], [4.12, 6.04, 6.66], [-4.13, 8.13, 6.56], [-2.07, 10.4, 6.58], [2.06, 6.3, 6.55], [-2.07, 8.44, 6.69], [4.13, 6.19, 8.63], [-2.07, 10.32, 8.62], [-4.13, 8.33, 8.62], [2.06, 6.24, 8.64], [2.06, 4.14, 8.71], [-2.07, 8.21, 10.59], [-2.06, 10.34, 10.71], [2.06, 6.21, 10.71], [-4.13, 8.34, 10.7], [2.06, 4.2, 10.82], [-2.06, 8.28, 12.69], [2.06, 6.17, 12.72], [-2.06, 10.4, 12.73], [-4.13, 8.35, 12.76], [4.13, 6.24, 12.79], [2.05, 4.02, 14.62], [2.09, 6.14, 14.84], [-4.12, 8.33, 14.82], [-2.07, 10.49, 14.77], [-4.17, 6.38, 14.96], [2.06, 4.12, 16.66], [-4.19, 8.31, 16.92], [6.0, 6.37, 16.91], [-2.06, 10.28, 16.78], [-2.06, 8.29, 16.97], [-0.0, 6.04, 6.66], [4.12, 8.13, 6.56], [-0.01, 4.13, 6.58], [-2.07, 6.3, 6.55], [-0.01, 2.16, 6.69], [-0.0, 6.19, 8.63], [-0.0, 4.05, 8.62], [4.12, 8.33, 8.62], [-2.07, 6.24, 8.64], [-2.07, 4.14, 8.71], [-0.0, 1.94, 10.59], [0.0, 4.07, 10.71], [-2.07, 6.21, 10.71], [4.13, 8.34, 10.7], [-2.06, 4.2, 10.82], [-0.0, 2.02, 12.69], [-2.06, 6.16, 12.73], [-0.0, 4.13, 12.75], [4.13, 8.38, 12.74], [-0.01, 6.24, 12.83], [-2.07, 4.07, 14.67], [-2.06, 6.18, 14.82], [4.12, 8.35, 14.75], [0.0, 4.27, 14.83], [4.11, 6.36, 14.91], [-2.06, 4.24, 16.78], [4.09, 8.46, 16.74], [2.25, 6.24, 16.94], [0.02, 4.13, 16.93], [-0.02, 2.08, 16.71], [-0.86, 3.89, 29.54], [2.86, 8.91, 29.55], [-2.72, 4.52, 27.56], [-1.48, 2.01, 27.52], [-0.86, 3.9, 25.49], [2.85, 8.91, 25.49], [-2.73, 4.56, 23.44], [-1.4, 2.04, 23.46], [-0.88, 3.94, 21.33], [2.86, 8.9, 21.54], [-2.68, 4.17, 19.4], [-1.44, 1.87, 19.28], [-3.34, 8.91, 29.54], [0.38, 1.38, 29.55], [1.0, 3.27, 27.56], [-3.96, 7.03, 27.52], [-3.34, 8.91, 25.49], [0.38, 1.39, 25.49], [1.01, 3.26, 23.36], [-3.84, 7.08, 23.34], [-3.33, 8.9, 21.17], [0.44, 1.39, 21.31], [0.92, 3.4, 19.44], [-4.2, 6.29, 18.71], [4.09, 6.4, 29.54], [1.62, 5.15, 29.55], [2.23, 7.03, 27.56], [3.47, 4.52, 27.52], [4.09, 6.4, 25.49], [1.61, 5.15, 25.49], [2.18, 7.01, 23.46], [3.4, 4.47, 23.44], [4.11, 6.41, 21.56], [1.6, 5.17, 21.34], [2.35, 7.18, 19.56], [3.47, 4.76, 19.2], [-4.58, 5.15, 29.54], [-0.86, 10.16, 29.55], [-0.24, 12.05, 27.56], [1.0, 9.54, 27.52], [-4.58, 5.15, 25.49], [-0.86, 10.17, 25.49], [-0.18, 12.06, 23.47], [0.98, 9.53, 23.47], [-4.52, 5.17, 21.44], [-0.89, 10.17, 21.48], [-0.36, 11.97, 19.57], [1.01, 9.56, 19.38], [0.38, 7.66, 29.54], [-2.1, 6.4, 29.55], [-1.48, 8.29, 27.56], [-0.24, 5.78, 27.52], [0.38, 7.66, 25.49], [-2.1, 6.4, 25.49], [-1.47, 8.27, 23.4], [-0.33, 5.79, 23.37], [0.3, 7.63, 21.36], [-2.11, 6.4, 20.68], [-1.41, 8.58, 19.35], [0.06, 6.14, 18.75]], "largest_force_eV_per_A": 0.062}, "run_times": ["structure search with the learned potential PET-MAD and D3 (150 atoms): 270 s on 16 vCPUs (AMD EPYC).", "r²SCAN+rVV10 relaxation of a slab in our DFT code, 7 runs (60 to 150 atoms): 45 to 568 s each on 16 vCPUs (AMD EPYC, Intel Xeon).", "r²SCAN+rVV10 single point of a slab in our DFT code, 7 runs (60 to 150 atoms): 49 to 470 s each on 16 vCPUs (AMD EPYC)."]}